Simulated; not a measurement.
{"formula": "C4H11NO6P2", "space_group": "P-1", "property": "refractive index and optical absorption", "method": {"name": "r²SCAN+rVV10 by independent particles, moved to HSE06's gap, without excitons, local fields, phonons or spin–orbit coupling", "program": "dft", "known_error": "In our tests on three crystals of molecules or rare-gas atoms the refractive index was 6 to 9% too high, partly because their relaxed cells are denser than the measured ones."}, "notes": ["The onsets rest on HSE06's gap, which is too narrow in such crystals, and leave out excitons, which lower a real edge and so take back much of that error, or reverse it. In our two tests, that gap lay 0.3 and 0.4 eV above the measured edge of absorption.", "The remaining notes are on the crystal's structure and ground state.", "In a crystal of molecules, the gap in r²SCAN+rVV10 was typically 35 to 45% narrower than by G₀W₀ in our tests."], "structure": {"cell": {"a": 6.648, "b": 7.637, "c": 8.493, "alpha": 78.93, "beta": 86.07, "gamma": 72.78}, "sites": [["C", "2i", 0.0846, 0.0957, 0.2417], ["C", "2i", 0.2482, 0.3319, 0.2742], ["C", "2i", 0.2782, 0.0739, 0.1335], ["C", "2i", 0.4108, 0.168, 0.2092], ["H", "2i", 0.0529, 0.9208, 0.8095], ["H", "2i", 0.0469, 0.6231, 0.8362], ["H", "2i", 0.0567, 0.6723, 0.6384], ["H", "2i", 0.0862, 0.2505, 0.6778], ["H", "2i", 0.1186, 0.0058, 0.3588], ["H", "2i", 0.2324, 0.1458, 0.0115], ["H", "2i", 0.3599, 0.9277, 0.133], ["H", "2i", 0.3722, 0.6626, 0.4976], ["H", "2i", 0.4321, 0.4512, 0.8781], ["H", "2i", 0.5028, 0.0701, 0.3071], ["H", "2i", 0.479, 0.7816, 0.8755], ["P", "2i", 0.233, 0.5598, 0.1469], ["P", "2i", 0.3028, 0.3364, 0.4833], ["O", "2i", 0.0398, 0.7033, 0.19], ["O", "2i", 0.1921, 0.2014, 0.5856], ["O", "2i", 0.2326, 0.5314, 0.5171], ["O", "2i", 0.24, 0.5319, 0.9744], ["O", "2i", 0.4386, 0.6005, 0.1895], ["O", "2i", 0.4552, 0.7547, 0.4982], ["N", "2i", 0.0386, 0.2937, 0.2641]], "relaxed_in": "r²SCAN+rVV10", "starting_structure": "a measured one from the Crystallography Open Database"}, "values": {"refractive_index_at_long_wavelengths": 1.61, "electronic_permittivity": 2.61, "refractive_index_at_589_nm": 1.63, "refractive_index_at_589_nm_by_polarisation": {"at 42° from c": 1.6, "at 36° from a": 1.63, "at 49° from c": 1.65}, "birefringence_at_long_wavelengths": 0.051, "birefringence_at_589_nm": 0.052, "abbe_number": 75, "onset_of_direct_absorption_at_1_per_μm_eV": 7.88, "onset_above_band_gap_eV": 0.32, "onset_of_direct_absorption_at_10_per_μm_eV": 8.6, "direct_absorption_at_589_nm_per_μm": 0, "efficiency_of_an_ideal_solar_cell_0.5_μm_thick_by_direct_absorption_percent": 0.0}, "ground_state": {"method": "r²SCAN+rVV10", "program": "dft", "energy_above_hull_meV_per_atom": 91, "magnetic_order": "none"}, "notes_on_the_results": {"notes": ["Every transition is moved up by 1.16 eV, which makes the least direct gap 7.65 eV, as in HSE06. The band gap in HSE06 is 7.56 eV, and without phonons nothing is absorbed between the two.", "The transition across r²SCAN+rVV10's least direct gap, at Γ, is forbidden or nearly so: its Kane energy 2|p|²/m is under 0.01 eV. The first transition at that point whose mean Kane energy is 1 eV or more lies 1.23 eV higher.", "Some polarisation reaches 1 per μm at 7.81 eV, and at 8.29 eV all of them do, a spread of 0.49 eV. The first polarisation lies at 34° from c and the last at 15° from a, 84° apart.", "Up to 15 eV, the mean ε₂, smoothed by 0.1 eV, has a peak of 3.7 at 13.0 eV."]}, "run_times": {"this_property": ["HSE06 single point with band energies (48 atoms, 12 k-points, bands at 6 k-points): 19 s on 16 vCPUs (AMD EPYC).", "r²SCAN+rVV10 single point with independent-particle optics (48 atoms, 48 k-points, 190 bands, k·p interpolation between the k-points): 40 s on 16 vCPUs (AMD EPYC).", "r²SCAN+rVV10 single point with independent-particle optics (48 atoms, 48 k-points, 1 k-point for the optics, 79 empty bands): 24 s on 16 vCPUs (AMD EPYC).", "Together these used 22 vCPU-minutes."]}}